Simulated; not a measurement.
{"formula": "MgIrZnSi", "space_group": "P6_3mc", "property": "plasma frequency and Fermi velocity", "method": {"name": "r²SCAN", "program": "The DFT code and BoltzTraP2 26.3.1", "known_error": "In our tests on 28 metals, its plasma frequencies missed the measured ones by 13% in the median and were mostly too high, most of all in the magnets Fe and FeSn, at 1.7 and 2.6 times the measured."}, "notes": ["BoltzTraP2 interpolated the bands from 150 irreducible k-points. The sums over the Fermi surface are at 300 K, without spin–orbit coupling. The plasma frequency is Drude's, unscreened. All electrons are taken to have one mean free path λ, which isn't calculated. Correlations that make electrons heavier are left out."], "structure": {"cell": {"a": 4.101, "c": 8.492}, "sites": [["Mg", "2b", "1/3", "2/3", 0], ["Ir", "2b", "1/3", "2/3", 0.3255], ["Zn", "2b", "1/3", "2/3", 0.6554], ["Si", "2a", 0, 0, 0.3139]], "relaxed_in": "r²SCAN", "starting_structure": "a calculated one from the Open Quantum Materials Database"}, "values": {"plasma_frequency_eV": 5.51, "rms_fermi_velocity_1e5_m_per_s": 10.5, "resistivity_times_mean_free_path_1e-16_ohm_m2": 17.7, "lowest_plasma_frequency_eV": 1.87, "highest_plasma_frequency_eV": 6.62, "resistivity_times_mean_free_path_along_best_axis_1e-16_ohm_m2": 12.3, "resistivity_times_mean_free_path_along_worst_axis_1e-16_ohm_m2": 136}, "ground_state": {"method": "r²SCAN", "program": "dft", "energy_above_hull_meV_per_atom": 0, "magnetic_order": "none"}, "notes_on_the_results": {"notes": ["The plasma frequency is 6.62 eV in the ab plane and 1.87 along c, with a root mean square of 5.51. On their own k-mesh, these sums have 0.16 states per eV and atom at the Fermi level.", "The resistivity times λ is 12.3 × 10⁻¹⁶ Ω m² in the ab plane and 136 along c, with a harmonic mean of 17.7."]}, "run_times": {"this_property": ["r²SCAN single point with band energies, 2 runs (8 atoms, 500 k-points): 14 s (bands at 64 k-points) and 19 s (bands at 150 k-points) on 4 vCPUs (AMD EPYC).", "r²SCAN single point with band energies (8 atoms, 500 k-points, bands at 320 k-points): 11 s on 16 vCPUs (AMD EPYC).", "BoltzTraP2, band interpolation and Boltzmann transport, 2 runs (8 atoms, 4 bands): 6 s (64 irreducible k-points) and 6 s (150 irreducible k-points) on 4 vCPUs (AMD EPYC).", "Together these used 5.9 vCPU-minutes."]}}